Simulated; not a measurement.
{"formula": "La2Mo2O9", "space_group": "P1", "property": "effective masses", "method": {"name": "r²SCAN without spin–orbit coupling or phonons, as the bare bands' conductivity masses, averaged over each edge's carriers at 300 K", "program": "The DFT code and BoltzTraP2 26.3.1"}, "notes": ["A carrier's mass is the harmonic mean over directions.", "The distance to the next band is the least at one k-point, among the states within 0.1 eV of the edge.", "A density-of-states mass gives the effective density of states at 300 K, and can lie under the conductivity mass where a band isn't parabolic.", "Coordinates of k are in the reciprocal axes of the conventional cell.", "The remaining notes are on the crystal's structure and ground state.", "In a wide-gap oxide of Ti, V, Nb, Ta, Mo or W, the gap in r²SCAN is typically 0 to 15% below the measured edge of absorption, by our tests."], "caution": "Some of these results are doubtful; see the notes after them.", "structure": {"cell": {"a": 7.177, "b": 7.218, "c": 7.234, "alpha": 92.16, "beta": 91.44, "gamma": 90.25}, "sites": [["La", "1a", 0, 0, 0], ["La", "1a", 0.1788, 0.3116, 0.5004], ["La", "1a", 0.5089, 0.7889, 0.7454], ["La", "1a", 0.7367, 0.5184, 0.1749], ["Mo", "1a", 0.1838, 0.4555, 0.9768], ["Mo", "1a", 0.54, 0.9807, 0.1941], ["Mo", "1a", 0.6447, 0.3268, 0.638], ["Mo", "1a", 0.986, 0.8391, 0.5221], ["O", "1a", 0.0073, 0.9789, 0.3311], ["O", "1a", 0.0354, 0.6508, 0.0186], ["O", "1a", 0.057, 0.3222, 0.1623], ["O", "1a", 0.1034, 0.249, 0.8216], ["O", "1a", 0.1936, 0.8891, 0.6456], ["O", "1a", 0.2786, 0.5353, 0.7508], ["O", "1a", 0.3507, 0.9228, 0.0248], ["O", "1a", 0.3937, 0.1151, 0.3419], ["O", "1a", 0.3989, 0.4774, 0.0993], ["O", "1a", 0.5012, 0.1459, 0.7082], ["O", "1a", 0.5233, 0.4684, 0.4791], ["O", "1a", 0.6243, 0.8214, 0.3707], ["O", "1a", 0.6901, 0.8085, 0.0246], ["O", "1a", 0.6962, 0.1609, 0.1262], ["O", "1a", 0.7061, 0.4787, 0.8285], ["O", "1a", 0.8261, 0.9038, 0.697], ["O", "1a", 0.8424, 0.2508, 0.5217], ["O", "1a", 0.974, 0.6017, 0.4476]], "relaxed_in": "r²SCAN", "starting_structure": "a calculated one from the Alexandria database"}, "values": {"electron_mass_mₑ": 24, "electron_masses_by_direction_mₑ": {"along [10−1]": 16, "at 21° from the normal to the ac plane": 24, "at 14° from [1−11]": 49}, "electron_density_of_states_mass_mₑ": 13, "effective_density_of_conduction_states_at_300_K_per_cm3": 1.1e+21, "conduction_bottom_at": "zone-boundary point k = (0.5, 0.5, −0.5)", "distance_to_the_next_conduction_band_eV": 0.08, "hole_mass_mₑ": 6.8, "hole_masses_by_direction_mₑ": {"at 6° from c": 3.1, "at 5° from the normal to the bc plane": 13, "along b": 24}, "hole_density_of_states_mass_mₑ": 9.9, "effective_density_of_valence_states_at_300_K_per_cm3": 7.8e+20, "valence_top_at": "zone-boundary point k = (0, 0.5, 0)", "distance_to_the_next_valence_band_eV": 0.01}, "ground_state": {"method": "r²SCAN", "program": "dft", "energy_above_hull_meV_per_atom": 22, "magnetic_order": "none"}, "notes_on_the_results": {"notes": ["The remaining notes are on the crystal's structure and ground state.", "Another structure of this formula, one built by analogy in space group P-1, lies 22 meV per atom below the crystal."], "on_the_method": {"known_error": "We have no test on bands as narrow as its electrons' and holes', whose masses depend strongly on the functional, and whose real carriers often hop as small polarons."}}, "run_times": {"this_property": ["r²SCAN single point with band energies, 6 runs (26 atoms, 36 k-points): from 14 s (bands at 1 k-point) to 2.1 min (bands at 320 k-points) on 16 vCPUs (AMD EPYC), summing to 7.2 min.", "BoltzTraP2, band interpolation and Boltzmann transport (26 atoms, 13 bands, 519 irreducible k-points): 7 s on 4 vCPUs (Intel Xeon).", "Together these used 1.9 vCPU-hours."]}}